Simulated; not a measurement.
{"formula": "KBiHgS3", "space_group": "P2_1/m", "property": "refractive index and optical absorption", "method": {"name": "r²SCAN+rVV10 by independent particles, moved to HSE06's gap, without excitons, local fields, phonons or spin–orbit coupling", "program": "dft", "known_error": "In our tests on 54 crystals with direct gaps over 1.2 eV, it missed the refractive index measured below the gap by 3% on average, while Abbe numbers were about a quarter too high, and absorption near the edge was often only half the measured."}, "notes": ["If p, d or f levels of Bi and Hg form a band edge, spin–orbit coupling mixes them, which can brighten a weak or forbidden transition, though not one that parity forbids, and can shrink the spread between polarisations.", "The onsets share the error of HSE06's gap. In our tests on 56 compounds of Tl, Pb or Bi, HSE06 without spin–orbit coupling missed the measured gap by 0.5 eV on average, and was usually too wide.", "Coordinates of k are in the reciprocal axes of the conventional cell.", "The remaining notes are on the crystal's structure and ground state.", "Without spin–orbit coupling, the gap in r²SCAN+rVV10 of a compound of Pb, Bi or Po can be far wider than the real one, as it is in PbTe and Bi₂Te₃.", "With spin–orbit coupling a gap in r²SCAN+rVV10 is usually too narrow, so it needn't be nearer the real one than the gap without."], "caution": "Some of these results are doubtful; see the notes after them.", "values": {"refractive_index_at_long_wavelengths": 2.56, "electronic_permittivity": 6.57, "refractive_index_at_589_nm": 2.83, "refractive_index_at_589_nm_by_polarisation": {"at 26° from c": 2.64, "at 36° from a": 2.78, "along b": 3.06}, "birefringence_at_long_wavelengths": 0.281, "birefringence_at_589_nm": 0.424, "abbe_number": null, "onset_of_direct_absorption_at_1_per_μm_eV": 2.5, "onset_above_band_gap_eV": 0.05, "onset_of_direct_absorption_at_10_per_μm_eV": 2.89, "direct_absorption_at_589_nm_per_μm": 0, "efficiency_of_an_ideal_solar_cell_0.5_μm_thick_by_direct_absorption_percent": 11.8}, "structure": {"cell": {"a": 8.693, "b": 4.138, "c": 9.576, "beta": 100.64}, "sites": [["K", "2e", 0.174, 0.25, 0.2254], ["Bi", "2e", 0.6556, 0.25, 0.133], ["Hg", "2e", 0.116, 0.25, 0.6087], ["S", "2e", 0.1275, 0.25, 0.8761], ["S", "2e", 0.5753, 0.25, 0.8607], ["S", "2e", 0.7898, 0.25, 0.5022]], "relaxed_in": "r²SCAN+rVV10", "starting_structure": "a calculated one from the Alexandria database"}, "ground_state": {"method": "r²SCAN+rVV10", "program": "dft", "energy_above_hull_meV_per_atom": 67, "magnetic_order": "none"}, "notes_on_the_results": {"notes": ["Every transition is moved up by 0.45 eV, which makes the least direct gap 2.49 eV, as in HSE06. The band gap in HSE06 is 2.46 eV, and without phonons nothing is absorbed between the two.", "The transition across r²SCAN+rVV10's least direct gap, at the zone-boundary point k = (0.5, 0, −0.5), is forbidden or nearly so: its Kane energy 2|p|²/m is under 0.01 eV. The first transition at that point whose mean Kane energy is 1 eV or more lies 0.41 eV higher.", "Some polarisation reaches 1 per μm at 2.49 eV, and at 2.81 eV all of them do, a spread of 0.32 eV. The first polarisation lies along b and the last at 4° from c, 90° apart.", "Up to 9 eV, the mean ε₂, smoothed by 0.1 eV, has peaks of 11 at 4.4 eV and 7.3 at 6.3 eV.", "The mean index rises by 0.3390 from 656 to 486 nm, for an Abbe number of 5.4, which doesn't count, since the crystal absorbs at or near those wavelengths.", "Sunlight (AM1.5G) offers 6.7 mA/cm² above the band gap of 2.46 eV, of which a film 500 nm thick on a mirror, with no reflection at its front, absorbs 6.0. With only the radiative loss of a perfect absorber with that gap, a film's efficiency would be 11.8%.", "Spin–orbit coupling, which is left out, narrows the least direct gap by 0.62 eV, and may move the onsets by as much. The absorption at 589 nm could then be much stronger. A solar cell's efficiency could be far from this one."]}, "run_times": {"this_property": ["HSE06 single point with band energies (12 atoms, 30 k-points, bands at 5 k-points): 29 s on 16 vCPUs (Intel Xeon).", "r²SCAN+rVV10 single point with independent-particle optics (12 atoms, 48 k-points, 123 bands, k·p interpolation between the k-points): 56 s on 4 vCPUs (Intel Xeon).", "r²SCAN+rVV10 single point with independent-particle optics (12 atoms, 48 k-points, 1 k-point for the optics, 23 empty bands): 44 s on 4 vCPUs (Intel Xeon).", "Together these used 14 vCPU-minutes."]}}